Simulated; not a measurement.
{"formula": "Pd3Sn", "space_group": "Pm-3m", "property": "plasma frequency and Fermi velocity", "method": {"name": "r²SCAN", "program": "The DFT code and BoltzTraP2 26.3.1", "known_error": "In our tests on 28 metals, its plasma frequencies missed the measured ones by 13% in the median and were mostly too high, most of all in the magnets Fe and FeSn, at 1.7 and 2.6 times the measured."}, "notes": ["BoltzTraP2 interpolated the bands from 140 irreducible k-points. The sums over the Fermi surface are at 300 K, without spin–orbit coupling. The plasma frequency is Drude's, unscreened. All electrons are taken to have one mean free path λ, which isn't calculated. Correlations that make electrons heavier are left out."], "caution": "The crystal's structure or ground state is in some doubt; see the notes after the results.", "values": {"plasma_frequency_eV": 2.21, "rms_fermi_velocity_1e5_m_per_s": 3.81, "resistivity_times_mean_free_path_1e-16_ohm_m2": 45.9}, "structure": {"cell": {"a": 4.002}, "sites": [["Pd", "3c", 0, 0.5, 0.5], ["Sn", "1a", 0, 0, 0]], "relaxed_in": "r²SCAN", "starting_structure": "a measured one from the Crystallography Open Database"}, "ground_state": {"method": "r²SCAN", "program": "dft", "energy_above_hull_meV_per_atom": 0, "magnetic_order": "none"}, "notes_on_the_results": {"notes": ["The remaining notes are on the crystal's structure and ground state.", "Learned potentials relaxed some other structures of this formula and put them higher, and DFT didn't calculate them, so one may still be lower.", "Spin–orbit coupling takes the ground state's density of states at the Fermi level from 0.21 to 0.16 per eV per atom."]}, "run_times": {"this_property": ["r²SCAN single point with band energies, 3 runs (4 atoms, 686 k-points): from 5 s (bands at 55 k-points) to 17 s (bands at 320 k-points) on 4 vCPUs (Intel Xeon), summing to 32 s.", "BoltzTraP2, band interpolation and Boltzmann transport, 2 runs (4 atoms, 6 bands): 5 s (55 irreducible k-points) and 5 s (140 irreducible k-points) on 4 vCPUs (AMD EPYC).", "Together these used 2.8 vCPU-minutes."]}}